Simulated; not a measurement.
{"material": "amorphous SiO₂/largely crystalline HfO₂ with an oxide layer of 50% Gd and 50% Nb", "family": "dipole layers between amorphous silica and largely crystalline hafnia", "design": {"dopant": "Nb", "codopant": "Gd", "share": 50}, "added_cations_1e14_per_cm2": {"Gd": 3.63, "Nb": 3.63}, "method": "Learned potentials made this structure. NEP89 quenched the two films, and PET-MAD relaxed them, and then, with every mass set to 25 u, melted the middle of the stack at 5000 K, held it at 3200 K for 4.5 ps, cooled it to 1400 K in 9 ps and then to 100 K, and relaxed it. r²SCAN in VASP at 420 eV (PAW, Γ point, dipole correction) then relaxed it for up to 12 steps, towards 0.12 eV/Å. Atoms tagged 0 stayed where the potentials put them, and those tagged 2 moved as one body. A threshold shift is the vacuum step of a blank, which is the same stack with a layer of HfO₂, less this stack's. The learned potential is poor for open 4f shells, so it melted Y in place of Gd, and only the DFT relaxation tells the two apart. There Gd is trivalent, with its 4f electrons held in the core, so their levels are left out of the gap. Our DFT code has no PAW file of Eu, Gd or Yb with 4f in the core, so VASP calculated these cells. The undoped ones are our DFT code's.", "check_against_measurements": "This method missed its check: for six elements, differences between mean shifts were 0.32 V off, where 0.25 was allowed and predicting no change gives 0.44. That supports a large change's direction, and not its size. The other quantities are unchecked. Measured with Gd alone, in other stacks: about −0.35 V from a cap of unknown dose, though +0.11 V without the gate's silicon overlayer (Caraveo-Frescas et al., Applied Physics Letters, 2012). No measured shift was compared for Nb.", "limits": "There is no silicon channel, gate metal or fixed charge, and the layer was put at the interface by hand. The potentials have no explicit long-range electrostatics. PET-MAD's energies favour large dipoles more than r²SCAN's do, so it probably exaggerates differences between layers. The slab's free faces can set its gap. The melt's height is fixed by an assumed volume for each oxide, which the added thickness mostly repeats.", "note": "This is one small glass. Its step scatters from glass to glass by 0.6 to 1.2 V, depending on the layer, so only the mean of many is a prediction. A state's shares are of its weight inside VASP's PAW spheres, and another division would give other shares.", "zero_of_the_shifts": "The blank only adds HfO₂ to HfO₂, which should shift nothing, yet its vacuum step lies 0.26 ± 0.05 V from that of the stack with no layer, for an unknown cause. So the zero of these shifts is unsure by about that much, and those from the blank were mostly more negative than the measured ones. This layer's mean shift is negative from the blank and positive from the stack with no layer, so the calculation doesn't show which way it moves a threshold.", "threshold_shift_of_all_cells_V": {"mean": -0.213, "standard_error": 0.074, "cells": 127, "mean_from_the_stack_with_no_layer": 0.05}, "r2SCAN": {"vacuum_step_hafnia_less_silica_eV": 0.341, "slab_gap_eV": 2.853, "highest_filled_state_shares": {"O": 0.95, "Si": 0.0, "Hf": 0.05, "Gd": 0.0, "Nb": 0.0}, "lowest_empty_state_shares": {"O": 0.17, "Si": 0.0, "Hf": 0.04, "Gd": 0.06, "Nb": 0.73}, "threshold_shift_V": -1.115, "largest_force_left_eV_per_angstrom": 0.242, "dopants": {"Gd": {"effective_coordination_number": 5.16, "oxygen_bond_angstrom": 2.296, "share_of_its_oxygens_on_Si": 0.33, "share_of_its_oxygens_on_Hf": 0.33}, "Nb": {"effective_coordination_number": 4.45, "oxygen_bond_angstrom": 1.943, "share_of_its_oxygens_on_Si": 0.16, "share_of_its_oxygens_on_Hf": 0.53}}, "Si_O_Si_bridges": 45, "oxygens_on_one_Si": 6, "O_O_bonds": 0}, "structure_from_the_learned_potentials": {"cell_angstrom": [10.5, 10.5, 30.0], "elements": "O O O O O O Si O O O O Si O Si O O O O O O Si Si O O O Si O O Si Si O O Si O O O Si Si O O O Si O Si O Si O O O O O Si Si Si O O Si Si O Si O Si O Si O O O Si O O O Si O O O Hf O O O Hf Hf Hf O O O Hf Hf O O O O O O O O O O O Hf O O Hf O Hf O Hf O O Hf Hf O O Hf O O Hf Hf Hf O O O O O Hf Hf Hf O O O O O O Hf O O O Hf Hf O O Hf Hf O O O O Gd Gd Gd Nb O O O O O O O O O O Nb Nb O Gd O O Nb O", "tags": "100011010110110101000100011010111101001101001011100110001101101100100010121122221211212212122221111112212112212121122112222121111212211211122212111111111111111111111111", "positions_angstrom": [[10.272, 4.342, 13.167], [0.661, 9.747, 8.416], [6.392, 0.08, 6.151], [7.056, 6.276, 8.041], [9.586, 1.57, 12.209], [6.671, 4.568, 10.098], [3.548, 4.322, 8.662], [9.099, 10.016, 10.153], [1.014, 5.761, 5.793], [3.243, 10.346, 11.909], [4.027, 6.447, 12.094], [2.032, 4.522, 6.092], [4.324, 4.755, 14.271], [6.174, 8.664, 9.933], [0.21, 8.219, 6.298], [8.561, 2.174, 9.768], [8.786, 9.761, 7.14], [2.351, 4.521, 12.605], [6.623, 9.384, 8.565], [3.448, 2.837, 9.31], [7.683, 5.137, 8.972], [3.554, 9.754, 10.445], [4.848, 4.446, 7.693], [6.923, 8.059, 6.215], [3.56, 4.6, 5.44], [10.299, 6.43, 9.81], [4.951, 3.996, 11.877], [0.083, 6.417, 8.204], [0.118, 9.535, 9.922], [8.781, 2.547, 8.165], [5.374, 7.267, 9.855], [3.681, 2.492, 15.988], [2.522, 10.316, 13.332], [3.794, 10.362, 14.375], [0.452, 0.403, 6.037], [1.019, 2.879, 11.213], [10.4, 6.648, 6.594], [6.131, 1.59, 6.718], [0.661, 5.448, 10.781], [9.14, 9.345, 12.834], [1.228, 3.154, 5.643], [0.864, 4.354, 11.987], [7.602, 1.926, 7.277], [0.953, 1.858, 6.604], [0.13, 7.961, 10.313], [5.069, 4.354, 6.086], [8.767, 5.936, 9.936], [3.47, 5.518, 9.741], [7.537, 3.171, 12.076], [2.431, 1.623, 7.213], [10.278, 2.245, 7.658], [0.657, 1.437, 11.794], [8.241, 1.917, 11.34], [3.51, 1.493, 8.406], [5.62, 2.829, 5.766], [5.017, 1.381, 7.872], [3.952, 6.845, 10.516], [6.523, 4.446, 11.742], [8.871, 6.285, 6.108], [3.89, 4.915, 12.708], [0.914, 0.13, 10.853], [7.275, 6.494, 6.449], [6.807, 5.624, 12.813], [8.315, 9.616, 11.526], [2.263, 4.556, 7.704], [8.531, 4.134, 8.033], [7.364, 0.54, 11.712], [10.399, 9.663, 6.97], [6.222, 5.468, 5.694], [3.064, 0.186, 9.215], [1.644, 9.15, 13.989], [7.186, 9.444, 7.03], [5.027, 4.592, 17.167], [4.017, 10.224, 24.548], [2.665, 9.142, 19.793], [9.206, 6.88, 20.237], [9.253, 2.577, 22.546], [7.513, 7.784, 24.502], [7.519, 10.226, 24.55], [5.764, 3.825, 24.13], [8.442, 8.201, 17.378], [7.516, 1.166, 23.025], [7.401, 6.428, 20.942], [6.908, 3.801, 19.338], [4.015, 2.531, 24.497], [0.29, 5.055, 18.093], [4.019, 6.411, 23.024], [9.266, 0.047, 22.736], [1.751, 4.559, 16.726], [4.014, 4.974, 24.556], [8.45, 8.725, 19.548], [2.259, 2.571, 22.545], [0.519, 4.971, 24.56], [9.261, 7.825, 22.545], [5.768, 0.048, 22.733], [8.79, 1.414, 18.634], [6.113, 8.404, 13.715], [4.924, 6.884, 15.705], [2.307, 2.472, 20.309], [0.77, 3.186, 18.889], [9.553, 9.536, 16.489], [5.769, 9.076, 24.122], [5.762, 2.574, 22.542], [2.455, 7.289, 20.252], [7.514, 4.976, 24.56], [7.362, 10.489, 19.52], [1.972, 6.065, 18.725], [0.509, 2.529, 24.501], [9.263, 3.826, 24.135], [3.448, 6.018, 17.164], [5.768, 5.295, 22.74], [0.44, 1.663, 20.906], [7.516, 6.414, 23.03], [4.145, 6.529, 20.974], [7.791, 7.304, 15.672], [2.27, 9.073, 24.123], [0.52, 6.408, 23.028], [7.072, 4.758, 17.582], [7.273, 10.021, 17.532], [2.275, 7.82, 22.538], [7.509, 2.532, 24.503], [4.023, 7.782, 24.496], [9.268, 5.298, 22.748], [4.032, 10.424, 19.181], [4.016, 1.162, 23.023], [9.366, 2.686, 20.206], [3.87, 3.704, 20.133], [7.618, 1.499, 20.904], [9.119, 4.575, 16.909], [0.525, 7.779, 24.495], [5.723, 1.214, 19.076], [2.268, 5.293, 22.738], [9.267, 9.077, 24.128], [2.689, 1.383, 18.661], [0.573, 6.764, 20.919], [0.517, 10.22, 24.554], [5.775, 7.261, 19.986], [5.58, 2.747, 20.376], [3.916, 1.212, 20.909], [2.264, 0.045, 22.734], [0.515, 1.161, 23.027], [2.265, 3.824, 24.13], [4.306, 7.082, 18.586], [5.769, 7.823, 22.538], [5.712, 9.25, 19.901], [7.321, 8.45, 11.037], [10.133, 10.227, 14.574], [6.015, 0.077, 13.656], [8.909, 3.882, 14.818], [6.342, 6.787, 14.567], [6.908, 4.744, 15.368], [9.778, 1.9, 15.788], [4.083, 9.87, 17.21], [3.038, 8.207, 10.315], [1.527, 0.132, 16.2], [7.753, 0.385, 14.939], [6.998, 2.524, 16.603], [2.414, 7.648, 16.384], [9.828, 6.941, 18.26], [5.754, 2.198, 14.153], [2.844, 9.382, 15.957], [5.147, 3.384, 15.398], [1.415, 1.072, 13.225], [1.703, 2.286, 16.924], [7.028, 6.632, 18.332], [9.494, 4.739, 19.819], [8.177, 1.09, 16.651], [5.16, 9.769, 10.548]]}, "structure_after_r2SCAN": {"cell_angstrom": [10.5, 10.5, 30.0], "elements": "O O O O O O Si O O O O Si O Si O O O O O O Si Si O O O Si O O Si Si O O Si O O O Si Si O O O Si O Si O Si O O O O O Si Si Si O O Si Si O Si O Si O Si O O O Si O O O Si O O O Hf O O O Hf Hf Hf O O O Hf Hf O O O O O O O O O O O Hf O O Hf O Hf O Hf O O Hf Hf O O Hf O O Hf Hf Hf O O O O O Hf Hf Hf O O O O O O Hf O O O Hf Hf O O Hf Hf O O O O Gd Gd Gd Nb O O O O O O O O O O Nb Nb O Gd O O Nb O", "tags": "100011010110110101000100011010111101001101001011100110001101101100100010121122221211212212122221111112212112212121122112222121111212211211122212111111111111111111111111", "positions_angstrom": [[10.172, 4.303, 13.014], [0.661, 9.747, 8.416], [6.392, 0.08, 6.151], [7.056, 6.276, 8.041], [9.545, 1.509, 12.185], [6.647, 4.512, 10.029], [3.548, 4.322, 8.662], [9.092, 9.964, 10.068], [1.014, 5.761, 5.793], [3.289, 10.5, 11.862], [3.936, 6.434, 12.046], [2.032, 4.522, 6.092], [4.292, 4.831, 14.155], [6.142, 8.627, 9.898], [0.21, 8.219, 6.298], [8.573, 2.143, 9.744], [8.786, 9.761, 7.14], [2.292, 4.44, 12.523], [6.623, 9.384, 8.565], [3.448, 2.837, 9.31], [7.683, 5.137, 8.972], [3.554, 9.777, 10.45], [4.848, 4.446, 7.693], [6.923, 8.059, 6.215], [3.56, 4.6, 5.44], [10.287, 6.423, 9.803], [4.858, 3.983, 11.745], [0.083, 6.417, 8.204], [0.122, 9.502, 9.916], [8.781, 2.547, 8.165], [5.288, 7.268, 9.787], [3.479, 2.508, 15.811], [2.485, 10.368, 13.248], [3.714, 10.378, 14.314], [0.452, 0.403, 6.037], [0.93, 2.852, 11.087], [10.4, 6.648, 6.594], [6.131, 1.59, 6.718], [0.671, 5.426, 10.708], [9.141, 9.211, 12.701], [1.228, 3.154, 5.643], [0.808, 4.317, 11.895], [7.602, 1.926, 7.277], [0.953, 1.858, 6.604], [0.139, 7.936, 10.313], [5.069, 4.354, 6.086], [8.753, 5.935, 9.937], [3.419, 5.54, 9.7], [7.449, 3.082, 12.009], [2.431, 1.623, 7.213], [10.278, 2.245, 7.658], [0.617, 1.436, 11.744], [8.208, 1.851, 11.294], [3.51, 1.493, 8.406], [5.62, 2.829, 5.766], [5.017, 1.381, 7.872], [3.88, 6.864, 10.486], [6.447, 4.373, 11.66], [8.871, 6.285, 6.108], [3.813, 4.89, 12.618], [0.896, 0.096, 10.856], [7.275, 6.494, 6.449], [6.771, 5.55, 12.695], [8.298, 9.529, 11.427], [2.263, 4.556, 7.704], [8.531, 4.134, 8.033], [7.357, 0.457, 11.581], [10.399, 9.663, 6.97], [6.222, 5.468, 5.694], [3.064, 0.186, 9.215], [1.599, 9.139, 13.755], [7.186, 9.444, 7.03], [4.866, 4.639, 17.009], [3.714, 10.283, 24.225], [2.361, 9.182, 19.485], [8.891, 6.91, 19.938], [8.95, 2.636, 22.223], [7.21, 7.843, 24.179], [7.216, 10.286, 24.228], [5.461, 3.884, 23.807], [8.173, 8.25, 17.166], [7.213, 1.226, 22.702], [7.095, 6.474, 20.653], [6.717, 3.777, 19.108], [3.712, 2.59, 24.174], [0.079, 5.128, 17.833], [3.716, 6.47, 22.702], [8.963, 0.106, 22.414], [1.531, 4.607, 16.48], [3.711, 5.034, 24.233], [8.132, 8.776, 19.283], [1.956, 2.63, 22.222], [0.216, 5.03, 24.237], [8.958, 7.884, 22.222], [5.465, 0.107, 22.41], [8.545, 1.441, 18.373], [5.89, 8.346, 13.417], [4.59, 7.019, 15.517], [2.013, 2.525, 20.015], [0.533, 3.278, 18.641], [9.286, 9.665, 16.343], [5.466, 9.135, 23.8], [5.459, 2.634, 22.219], [2.121, 7.362, 20.012], [7.211, 5.035, 24.237], [7.038, 10.529, 19.24], [1.762, 6.076, 18.511], [0.206, 2.588, 24.178], [8.96, 3.885, 23.812], [3.237, 6.004, 16.963], [5.465, 5.354, 22.418], [0.135, 1.721, 20.599], [7.213, 6.474, 22.707], [3.827, 6.612, 20.674], [7.511, 7.4, 15.472], [1.967, 9.132, 23.8], [0.217, 6.468, 22.705], [6.915, 4.807, 17.4], [6.976, 10.041, 17.261], [1.972, 7.879, 22.215], [7.206, 2.592, 24.18], [3.72, 7.841, 24.173], [8.965, 5.358, 22.425], [3.733, 10.469, 18.936], [3.713, 1.221, 22.7], [9.053, 2.75, 19.934], [3.598, 3.723, 19.822], [7.318, 1.533, 20.6], [8.926, 4.608, 16.654], [0.222, 7.838, 24.172], [5.434, 1.258, 18.774], [1.965, 5.352, 22.415], [8.964, 9.137, 23.805], [2.391, 1.404, 18.398], [0.255, 6.805, 20.615], [0.214, 10.279, 24.231], [5.477, 7.343, 19.751], [5.297, 2.772, 20.08], [3.637, 1.266, 20.616], [1.961, 0.104, 22.411], [0.212, 1.22, 22.704], [1.962, 3.884, 23.808], [4.124, 7.114, 18.3], [5.466, 7.883, 22.215], [5.413, 9.323, 19.641], [7.323, 8.354, 10.934], [10.036, 10.246, 14.414], [5.83, 0.059, 13.406], [8.646, 3.857, 14.579], [6.053, 6.768, 14.4], [6.712, 4.833, 15.243], [9.642, 1.914, 15.572], [3.911, 9.809, 17.042], [2.992, 8.25, 10.348], [1.347, 0.06, 15.985], [7.61, 0.436, 14.633], [6.816, 2.558, 16.316], [2.075, 7.565, 16.227], [9.589, 7.012, 17.984], [5.539, 2.219, 13.907], [2.669, 9.263, 15.792], [5.03, 3.326, 15.297], [1.395, 1.138, 13.168], [1.411, 2.308, 16.647], [6.844, 6.68, 18.114], [9.204, 4.8, 19.497], [8.019, 1.048, 16.427], [5.163, 9.737, 10.564]]}, "run_times": ["melt and quench of 2 cells with the learned potential PET-MAD, 64 runs (168 atoms): 2,176 to 6,065 s each on 4 vCPUs (AMD EPYC, Intel Xeon).", "r²SCAN relaxation in VASP, 128 runs (168 atoms): 936 to 8,833 s each on 16 vCPUs (AMD EPYC, Intel Xeon).", "HSE06 single point in VASP, 4 runs (168 atoms): 1,689 to 2,091 s each on 16 vCPUs (AMD EPYC)."]}